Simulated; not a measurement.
{"formula": "AgFeMo2O8", "space_group": "C2/c", "property": "orbital make-up of the electronic states", "method": {"name": "r²SCAN+U (U = 2.5 eV on Fe and 2.7 eV on Mo), with Löwdin's projections of the states", "program": "our DFT code", "known_error": "In our tests on eleven compounds of Cr to Ni, VASP's U, which acts on other orbitals than our DFT code's, gave the d states 1 to 9 points more of the valence edge, in one made the lowest empty state another band's, and moved the d states' centre up by up to 0.4 eV and the anion's p down by up to 0.6 in the five where those were compared, while another choice of orbitals often changes a share by 10 to 60% of itself."}, "notes": ["Our DFT code projects the states on free atoms' orbitals, made orthogonal by Löwdin's method, and our own script averages over energy, so counts and shares are approximate.", "A shell's centre is the mean energy of the middle 80% of its filled states, over all its element's atoms, and its marks are the means around their 10% and 90% points. Its count includes its share of the bonds, so a formally empty shell has one too.", "What a shell has below the lowest energy that is counted, as in the 2s bands of N, O and F, is left out, so its count can be short.", "Energies are from the valence-band top, and states are counted down to −12 eV. A shell may have gaps between its marks, so its centre is a mean and needn't be a level. Weight in a distant band can pull a mark far out, and the centre too.", "The U lowers the filled states of the shell that it acts on and raises the empty ones, so these figures depend on its size.", "The shares of the highest filled and the lowest empty state are means over any states that are degenerate with them. Those within 0.3 eV can differ, since a flatter band nearby can outweigh that state.", "The rest of the states lies in shells that aren't named, such as most elements' outer s, or in no orbital, as between the atoms. Most metals' empty p shells aren't projected on, so their neighbours' counts and shares take in part of that weight.", "The remaining notes are on the crystal's structure and ground state.", "In our tests on oxides, the gap in r²SCAN with a U missed measured ones by 0.5 eV on average, and was about as often too wide as too narrow.", "r²SCAN+U can choose the wrong magnetic order, or give one to a crystal that really has none."], "values": {"filled_shells": {"Ag 4d": {"electrons_per_atom": 9.9, "centre_eV": -1.07, "lower_mark_eV": -3.0, "upper_mark_eV": -0.3}, "Fe 3d": {"electrons_per_atom": 5.6, "centre_eV": -6.42, "lower_mark_eV": -7.6, "upper_mark_eV": -2.5}, "Mo 4d": {"electrons_per_atom": 3.4, "centre_eV": -4.64, "lower_mark_eV": -5.8, "upper_mark_eV": -2.9}, "O 2p": {"electrons_per_atom": 4.8, "centre_eV": -3.17, "lower_mark_eV": -5.5, "upper_mark_eV": -1.3}}, "shares_within_0.3_eV_of_the_valence_band_top_percent": {"Ag 4d": 62, "O 2p": 31, "Mo 4d": 3, "Fe 3d": 2, "the rest": 2}, "shares_within_0.3_eV_of_the_conduction_band_bottom_percent": {"Fe 3d": 81, "Mo 4d": 9, "O 2p": 8, "the rest": 2}, "shares_of_the_highest_filled_state_percent": {"Ag 4d": 58, "O 2p": 33, "Mo 4d": 3, "Fe 3d": 3, "the rest": 2}, "shares_of_the_lowest_empty_state_percent": {"Fe 3d": 76, "Mo 4d": 15, "O 2p": 6, "the rest": 2}}, "structure": {"cell": {"a": 9.909, "b": 5.229, "c": 13.75, "beta": 90.06}, "sites": [["Ag", "4e", 0, 0.0773, 0.25], ["Fe", "4a", 0, 0, 0], ["Mo", "8f", 0.1757, 0.4627, 0.8825], ["O", "8f", 0.0723, 0.1779, 0.8807], ["O", "8f", 0.1034, 0.3168, 0.4642], ["O", "8f", 0.156, 0.1125, 0.0792], ["O", "8f", 0.1745, 0.3938, 0.2693]], "relaxed_in": "r²SCAN+U (U = 2.5 eV on Fe and 2.7 eV on Mo)", "starting_structure": "a guess, made by putting other elements into another crystal's structure, and relaxing or resizing it with learned potentials"}, "ground_state": {"method": "r²SCAN+U", "program": "our DFT code", "energy_above_hull_meV_per_atom": 8, "magnetic_order": "antiferromagnetic"}, "notes_on_the_results": {"notes": ["The remaining notes are on the crystal's structure and ground state.", "The crystal lies 8 meV per atom above another structure of this formula, one from the Materials Project in space group P2/c."]}, "run_times": {"this_property": ["Our DFT code, r²SCAN+U single point with density of states (96 atoms, 3×3×3 k-mesh, 7×7×7 k-mesh for the density of states, spin-polarised): 28 min on 16 vCPUs (AMD EPYC)."]}}